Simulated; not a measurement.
{"formula": "La4Ni3Pd", "space_group": "Pmm2", "property": "electric field gradients and quadrupole couplings", "method": {"name": "r²SCAN", "program": "our DFT code", "known_error": "In our tests on 74 crystals, 83 quadrupole couplings of various elements lay typically 10% from the measured ones, and within 25% four times in five, though small ones can be far off."}, "notes": ["The gradients are for atoms at rest. Vzz is the tensor's principal value of largest size. A coupling is the size of eQVzz/h, for the isotope's tabulated quadrupole moment Q (Stone, IAEA, INDC(NDS)-0833, 2021). A site's number counts its element's sites in the structure's order.", "The gradient at Pd is what is left of large parts that cancel. In our repeats of gradients over 0.3 × 10²¹ V/m² that passed our other checks, our DFT code's and VASP's sizes differed by over a quarter at 3 of 36 sites of Pd and 12 of 55 of Pt."], "caution": "Some of these results are doubtful; see the notes after them.", "values": {"sites": {"La1": {"Vzz_1e21_V_per_m2": -3.84, "asymmetry": 0.32, "Vzz_axis": "along b", "isotope": "139La", "quadrupole_coupling_size_MHz": 19.2, "highest_NQR_line_MHz": 4.06}, "La2": {"Vzz_1e21_V_per_m2": 3.62, "asymmetry": 0.65, "Vzz_axis": "along c (towards a neighbouring Ni)", "isotope": "139La", "quadrupole_coupling_size_MHz": 18.0, "highest_NQR_line_MHz": 3.69}, "La3": {"Vzz_1e21_V_per_m2": 5.59, "asymmetry": 0.09, "Vzz_axis": "along c (towards a neighbouring Ni)", "isotope": "139La", "quadrupole_coupling_size_MHz": 27.9, "highest_NQR_line_MHz": 5.96}, "La4": {"Vzz_1e21_V_per_m2": -3.42, "asymmetry": 0.98, "isotope": "139La", "quadrupole_coupling_size_MHz": 17.0, "highest_NQR_line_MHz": 3.27}, "Ni1": {"Vzz_1e21_V_per_m2": 3.26, "asymmetry": 0.6, "isotope": "61Ni", "quadrupole_coupling_size_MHz": 12.8, "highest_NQR_line_MHz": 6.76}, "Ni2": {"Vzz_1e21_V_per_m2": -4.09, "asymmetry": 0.19, "isotope": "61Ni", "quadrupole_coupling_size_MHz": 16.0, "highest_NQR_line_MHz": 8.06}, "Ni3": {"Vzz_1e21_V_per_m2": -2.4, "asymmetry": 0.2, "isotope": "61Ni", "quadrupole_coupling_size_MHz": 9.42, "highest_NQR_line_MHz": 4.74}, "Pd": {"Vzz_1e21_V_per_m2": 7.48, "asymmetry": 0.18, "isotope": "105Pd", "quadrupole_coupling_size_MHz": 119, "highest_NQR_line_MHz": 35.6}}}, "structure": {"cell": {"a": 3.894, "b": 4.492, "c": 10.72}, "sites": [["La", "1a", 0, 0, 0], ["La", "1b", 0, 0.5, 0.279], ["La", "1c", 0.5, 0, 0.4968], ["La", "1d", 0.5, 0.5, 0.7585], ["Ni", "1a", 0, 0, 0.7033], ["Ni", "1b", 0, 0.5, 0.5586], ["Ni", "1c", 0.5, 0, 0.2202], ["Pd", "1d", 0.5, 0.5, 0.0544]], "relaxed_in": "r²SCAN", "starting_structure": "a calculated one from the Alexandria database"}, "ground_state": {"method": "r²SCAN", "program": "our DFT code", "energy_above_hull_meV_per_atom": 11, "magnetic_order": "none"}, "notes_on_the_results": {"notes": ["The gradient at Ni1, Ni2 and Ni3 is less sure than the known error says. In our repeats of gradients over 0.3 × 10²¹ V/m² that passed our other checks, our DFT code's and VASP's sizes differed by over a quarter at 17 of 48 sites of Ni and 12 of 44 of Ir, against 4% of all others.", "At Ni1, Ni2, Ni3 and Pd, a coarser mesh of k-points may change the gradient by up to a quarter, or by 0.04 × 10²¹ V/m² where it is small.", "Where the asymmetry is near 1, Vzz's sign and axis say little."]}, "run_times": {"this_property": ["Our DFT code, r²SCAN single point with electric field gradients, 2 runs (8 atoms): 27 s (980 k-points) and 60 s (2,184 k-points) on 16 vCPUs (AMD EPYC)."]}}